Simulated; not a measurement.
{"formula": "Rb2C2O4", "space_group": "P2_1/c", "property": "effective masses", "method": {"name": "r²SCAN without spin–orbit coupling or phonons, as the bare bands' conductivity masses, averaged over each edge's carriers at 300 K", "program": "The DFT code and BoltzTraP2 26.3.1"}, "notes": ["A carrier's mass is the harmonic mean over directions.", "The distance to the next band is the least at one k-point, among the states within 0.1 eV of the edge.", "A density-of-states mass gives the effective density of states at 300 K, and can lie under the conductivity mass where a band isn't parabolic.", "Coordinates of k are in the reciprocal axes of the conventional cell.", "The remaining notes are on the crystal's structure and ground state.", "The gap in r²SCAN is typically 20 to 30% too narrow, by our tests."], "caution": "Some of these results are doubtful; see the notes after them.", "values": {"electron_mass_mₑ": 5.1, "electron_masses_by_direction_mₑ": {"at 2° from a": 2.1, "along b": 11, "at 2° from the normal to the ab plane": 32}, "electron_density_of_states_mass_mₑ": 6.5, "effective_density_of_conduction_states_at_300_K_per_cm3": 4.1e+20, "conduction_bottom_at": "Γ", "distance_to_the_next_conduction_band_eV": 0.0, "hole_mass_mₑ": 20, "hole_masses_by_direction_mₑ": {"at 3° from [10−1]": 13, "along b": 21, "at 19° from [101]": 39}, "hole_density_of_states_mass_mₑ": 15, "effective_density_of_valence_states_at_300_K_per_cm3": 1.4e+21, "valence_top_at": "near k = (0.47, 0, −0.27)", "distance_to_the_next_valence_band_eV": 0.0}, "structure": {"cell": {"a": 6.292, "b": 10.405, "c": 8.268, "beta": 98.48}, "sites": [["Rb", "4e", 0.2137, 0.2026, 0.0214], ["Rb", "4e", 0.2675, 0.5844, 0.1642], ["C", "4e", 0.1889, 0.5561, 0.775], ["C", "4e", 0.333, 0.6089, 0.6572], ["O", "4e", 0.0395, 0.6282, 0.8061], ["O", "4e", 0.2328, 0.054, 0.3354], ["O", "4e", 0.2666, 0.6015, 0.5065], ["O", "4e", 0.493, 0.1588, 0.7766]], "relaxed_in": "r²SCAN", "starting_structure": "a calculated one from the Materials Project"}, "ground_state": {"method": "r²SCAN", "program": "dft", "energy_above_hull_meV_per_atom": 31, "magnetic_order": "none"}, "notes_on_the_results": {"notes": ["A check of the slopes at some points suggests that the interpolation makes the holes about 13% too heavy."], "on_the_method": {"known_error": "We have no test on bands as narrow as its electrons' and holes', whose masses depend strongly on the functional, and whose real carriers often hop as small polarons."}}, "run_times": {"this_property": ["r²SCAN single point with band energies, 5 runs (32 atoms, 20 k-points): from 15 s (bands at 42 k-points) to 52 s (bands at 320 k-points) on 16 vCPUs (AMD EPYC), summing to 2.8 min.", "r²SCAN single point with band energies (32 atoms, 20 k-points, bands at 1 k-point): 13 s on 4 vCPUs (AMD EPYC).", "BoltzTraP2, band interpolation and Boltzmann transport (32 atoms, 8 bands, 241 irreducible k-points): 4 s on 4 vCPUs (Intel Xeon).", "Together these used 45 vCPU-minutes."]}}